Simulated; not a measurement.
{"formula": "C22H44N2O4", "space_group": "P-1", "property": "refractive index and optical absorption", "method": {"name": "r²SCAN+rVV10 by independent particles, moved to HSE06's gap, without excitons, local fields, phonons or spin–orbit coupling", "program": "dft", "known_error": "In our tests on three crystals of molecules or rare-gas atoms the refractive index was 6 to 9% too high, partly because their relaxed cells are denser than the measured ones."}, "notes": ["The onsets rest on HSE06's gap, which is too narrow in such crystals, and leave out excitons, which lower a real edge and so take back much of that error, or reverse it. In our two tests, that gap lay 0.3 and 0.4 eV above the measured edge of absorption.", "The remaining notes are on the crystal's structure and ground state.", "In a crystal of molecules, the gap in r²SCAN+rVV10 was typically 35 to 45% narrower than by G₀W₀ in our tests."], "structure": {"cell": {"a": 4.934, "b": 5.322, "c": 22.726, "alpha": 96.26, "beta": 90.13, "gamma": 112.98}, "sites": [["C", "2i", -0.017, 0.3955, 0.3059], ["C", "2i", 0.0798, 0.7414, 0.922], ["C", "2i", 0.1099, 0.9485, 0.8786], ["C", "2i", 0.2092, 0.3429, 0.0468], ["C", "2i", 0.2769, 0.9391, 0.6271], ["C", "2i", 0.2669, 0.477, 0.2733], ["C", "2i", 0.2935, 0.6878, 0.2312], ["C", "2i", 0.3722, 0.3995, 0.5151], ["C", "2i", 0.3948, 0.0285, 0.8459], ["C", "2i", 0.4207, 0.2293, 0.8013], ["C", "2i", 0.4835, 0.2714, 0.5606], ["H", "2i", -0.0265, 0.5759, 0.3328], ["H", "2i", 0.0788, 0.136, 0.1536], ["H", "2i", 0.0989, 0.5589, 0.8981], ["H", "2i", 0.0966, 0.1334, 0.9028], ["H", "2i", 0.147, 0.1473, 0.3516], ["H", "2i", 0.2078, 0.6847, 0.7256], ["H", "2i", 0.1055, 0.6045, 0.1988], ["H", "2i", 0.2287, 0.4934, 0.0163], ["H", "2i", 0.2297, 0.1653, 0.0213], ["H", "2i", 0.2665, 0.8284, 0.9546], ["H", "2i", 0.2237, 0.238, 0.4822], ["H", "2i", 0.2332, 0.1397, 0.7688], ["H", "2i", 0.2443, 0.5067, 0.5374], ["H", "2i", 0.2774, 0.2925, 0.2485], ["H", "2i", 0.2802, 0.8702, 0.2562], ["H", "2i", 0.3973, 0.4336, 0.0788], ["H", "2i", 0.4101, 0.8423, 0.823], ["H", "2i", 0.3604, 0.5708, 0.4072], ["H", "2i", 0.4033, 0.4145, 0.8243], ["H", "2i", 0.4065, 0.8573, 0.4595], ["H", "2i", 0.4555, 0.5582, 0.3054], ["H", "2i", 0.4166, 0.8825, 0.1218], ["O", "2i", 0.2319, 0.1063, 0.591], ["O", "2i", 0.5092, 0.9075, 0.6315], ["N", "2i", 0.0354, 0.815, 0.6567]], "relaxed_in": "r²SCAN+rVV10", "starting_structure": "a measured one from the Crystallography Open Database"}, "values": {"refractive_index_at_long_wavelengths": 1.59, "electronic_permittivity": 2.52, "refractive_index_at_589_nm": 1.6, "refractive_index_at_589_nm_by_polarisation": {"at 45° from c": 1.56, "at 35° from b": 1.61, "at 16° from a": 1.62}, "birefringence_at_long_wavelengths": 0.06, "birefringence_at_589_nm": 0.063, "abbe_number": 67, "onset_of_direct_absorption_at_1_per_μm_eV": 7.11, "onset_above_band_gap_eV": 0.28, "onset_of_direct_absorption_at_10_per_μm_eV": 7.19, "direct_absorption_at_589_nm_per_μm": 0, "efficiency_of_an_ideal_solar_cell_0.5_μm_thick_by_direct_absorption_percent": 0.0}, "ground_state": {"method": "r²SCAN+rVV10", "program": "dft", "energy_above_hull_meV_per_atom": 72, "magnetic_order": "none"}, "notes_on_the_results": {"notes": ["Every transition is moved up by 1.10 eV, which makes the least direct gap 6.84 eV, as in HSE06. That is also its band gap.", "The transition across r²SCAN+rVV10's least direct gap, at Γ, is weak: its Kane energy 2|p|²/m is 0.01 eV, as a mean over polarisations. The first transition at that point whose mean Kane energy is 1 eV or more lies 0.31 eV higher.", "Some polarisation reaches 1 per μm at 7.10 eV, and at 7.59 eV all of them do, a spread of 0.49 eV. The first polarisation lies at 48° from a and the last at 34° from c, 85° apart.", "Up to 14 eV, the mean ε₂, smoothed by 0.1 eV, has peaks of 0.88 at 7.6 eV, 1.5 at 8.9 eV and 3.8 at 13.4 eV."]}, "run_times": {"this_property": ["HSE06 single point with band energies (72 atoms, 16 k-points, bands at 4 k-points): 24 s on 32 vCPUs (AMD EPYC).", "r²SCAN+rVV10 single point with independent-particle optics (72 atoms, 36 k-points, 241 bands, k·p interpolation between the k-points): 63 s on 16 vCPUs (AMD EPYC).", "r²SCAN+rVV10 single point with independent-particle optics (72 atoms, 36 k-points, 1 k-point for the optics, 113 empty bands): 30 s on 16 vCPUs (AMD EPYC).", "Together these used 38 vCPU-minutes."]}}